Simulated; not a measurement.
{"formula": "NiSn", "space_group": "P6/mmm", "property": "optical response and colour of a metal", "method": {"name": "r²SCAN", "program": "dft", "known_error": "In our tests on 21 metals, its reflectance near 633 nm missed the measured one by 4 percentage points in the median, but by 19 to 28 in copper, TiN and AuAl₂, and in an earlier test by 38 in VN."}, "notes": ["The spectrum is that of independent particles, without local fields or spin–orbit coupling. The free electrons' damping isn't calculated, but taken as 0.1 eV. The transitions between bands are smeared by 0.1 eV, and their lifetimes, which would smooth peaks and dips, are left out.", "A reflectance is a flat surface's at normal incidence, and the colour is that of its mirror reflection in daylight. They and ε are means over polarisations. The film is free-standing and has that mean ε, and the sunlight is AM1.5G. The sphere is far smaller than the wavelength, and a value for a range is a mean over photon energy. The dip is the lowest clear local minimum from 390 to 750 nm, and its place is only rough.", "The lowest plasmon is taken as the first energy at which ε₁ rises through zero with an ε₂ under 2, or under 5 if that zero is sharp. The strongest peak of energy loss can lie far higher. Over 8 eV ε₁ often grazes zero, so the plasmon can be many eV wide, and another zero could have counted. Its energy hasn't been tested against measurement."], "structure": {"cell": {"a": 5.256, "c": 4.274}, "sites": [["Ni", "3f", 0.5, 0, 0], ["Sn", "1a", 0, 0, 0], ["Sn", "2d", "1/3", "2/3", 0.5]], "relaxed_in": "r²SCAN", "starting_structure": "a calculated one from the Alexandria database"}, "values": {"unscreened_plasma_energy_of_free_electrons_eV": 4.73, "least_unscreened_plasma_energy_over_polarisations_eV": 3.82, "polarisation_of_plasmon_and_onset": "along c", "lowest_plasmon_eV": 15.56, "interband_onset_eV": null, "reflectance_percent": {"450 nm": 37, "550 nm": 51, "633 nm": 53, "650 nm": 55}, "permittivity_at_633_nm": {"ε1": -3.4, "ε2": 13}, "dip_in_reflectance": {"wavelength_nm": 440, "reflectance_percent": 37}, "interband_ε2": {"0.5 eV": 75, "0.75 eV": 39, "1 eV": 24, "1.25 eV": 27, "1.5 eV": 24, "2 eV": 13, "3 eV": 11, "5 eV": 10}, "plasmonic_quality_−ε1/ε2_at_633_nm": 0.26, "colour_CIELAB": {"L*": 76, "a*": -1, "b*": 12, "C*": 12}, "sunlight_absorbed_by_an_opaque_piece_percent": 41, "daylight_through_a_10_nm_film_percent": 36, "width_of_hyperbolic_range_eV": 0.0, "absorption_of_a_small_sphere_in_water_um2_per_um3": {"400 to 700 nm": 19, "700 to 1350 nm": 5.2}, "mean_interband_ε2_from_800_to_2500_nm": 34}, "ground_state": {"method": "r²SCAN", "program": "dft", "energy_above_hull_meV_per_atom": 38, "magnetic_order": "none"}, "notes_on_the_results": {"notes": ["The free electrons' plasma energy is 4.73 eV (3.8 across c and 6.1 along c). The plasmon is given for light polarised along c, where the crystal conducts best. That polarisation's ε₁ first rises through zero at 2.86 eV, but with an ε₂ of 6.4 that is too damped to count as a plasmon. The lowest zero that is sharp, or has little loss, is the plasmon at 15.56 eV.", "Up to 8 eV, the mean ε₂ of the transitions between bands has a local peak of 16 at 3.5 eV. For light polarised along c, the ε₂ of the transitions between bands is already over 1 at 0.3 eV, the lowest energy that is looked at, so no onset is given. A clear window, in which it stays under 1 just above the plasmon, is looked for only where the plasmon lies under 5 eV.", "At 633 nm, depending on the polarisation, it reflects 51% across c and 56% along c, a contrast of 5 points.", "Between 0.5 and 5 eV, a small sphere of it in water absorbs with its most prominent peak at 2.68 eV, where its cross-section for each volume is 26 μm² per μm³ and ε is −3.5 + 6.3i for the polarisation that absorbs most. By 5 eV that cross-section has risen further, to 51. The sphere's plasmon needs ε₁ near −3.5 and a small ε₂.", "From 2.26 eV to 2.86 eV, ε₁ is negative for one polarisation and positive for another, and that is the widest of several such stretches. But to count as hyperbolic it has to be larger in size than ε₂ in both, and no such range is 0.05 eV wide. Within that stretch it comes nearest at 2.66 eV, where ε is 5.3 + 8.5i across c and −4.0 + 6.5i along c.", "The remaining notes are on the crystal's structure and ground state.", "The crystal lies 38 meV per atom above another structure of this formula, in space group P6_3/mmc."]}, "run_times": {"this_property": ["r²SCAN single point with independent-particle optics (6 atoms, 640 k-points, 96 bands, k·p interpolation between the k-points): 1.9 min on 4 vCPUs (Intel Xeon)."]}}